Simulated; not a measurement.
{"formula": "Zn3In2S6", "space_group": "P3m1", "property": "surface energy and band edges", "of": {"face": "(1 0 -1 2)", "terminations": ["half a plane of S, with S at 0.08 Å and Zn at 0.29 Å beneath it as cut", "half a plane of S, with In at 0.16 Å beneath it as cut"]}, "method": {"name": "r²SCAN+rVV10 on a slab", "program": "dft"}, "notes": ["The cut leaves half of one plane on each side, and a face that ends in a whole plane can have very different values.", "The cut breaks 6.0 Zn–S (2.24 to 2.43 Å) and 4.7 In–S (2.45 to 2.67 Å) bonds per nm², for the two new faces together.", "The slab's two sides differ, so its energy and stress are their means, and any pair of numbers is in the order of the terminations.", "The slab is bare and stoichiometric. A learned potential (PET-OMat) chose its cut."], "caution": "Some of these results are doubtful; see the notes after them.", "structure": {"cell": {"a": 3.859, "c": 18.157}, "sites": [["Zn", "1a", 0, 0, 0], ["Zn", "1a", 0, 0, 0.4221], ["Zn", "1b", "1/3", "2/3", 0.5892], ["In", "1b", "1/3", "2/3", 0.1845], ["In", "1c", "2/3", "1/3", 0.7957], ["S", "1a", 0, 0, 0.2401], ["S", "1a", 0, 0, 0.556], ["S", "1a", 0, 0, 0.8764], ["S", "1b", "1/3", "2/3", 0.0461], ["S", "1b", "1/3", "2/3", 0.3847], ["S", "1b", "1/3", "2/3", 0.7232]], "relaxed_in": "r²SCAN+rVV10", "starting_structure": "a calculated one from the Materials Project", "slab": {"atoms": 132, "thickness_A": 18.8, "surface_cell": {"a": 7.72, "b": 19.35, "gamma": 90.0}}}, "values": {"mean_surface_energy_J_per_m2": null, "ionisation_energy_eV": null, "electron_affinity_eV": null}, "ground_state": {"method": "r²SCAN+rVV10", "program": "dft", "energy_above_hull_meV_per_atom": 78, "magnetic_order": "none"}, "notes_on_the_results": {"notes": ["As cut, the slab seems to have an electric field inside, from a polar cut or from charge that passes between its sides, and it wasn't relaxed. Another termination of this face needn't have one. Such a field tilts a slab's levels, and makes its energy depend on its thickness. So its figures are unreliable, and none is given as a value.", "The remaining notes are on the crystal's structure and ground state.", "In r²SCAN+rVV10, a gap as narrow as this crystal's is often half the real one, or less."], "on_the_method": {"known_error": "None applies, since it gives no value."}}, "run_times": {"this_property": ["The learned potential PET-OMat, first guess at the structure, which DFT may not use (11 atoms): 9 s on 4 vCPUs (AMD EPYC).", "The learned potential PET-OMat, screening and relaxations of candidate slabs, 6 runs (at most 128 atoms): from 60 s (1 face) to 4.2 min (14 faces) on 16 vCPUs, summing to 13 min.", "r²SCAN+rVV10 single point, 36 runs: from 9 s (22 atoms, 64 k-points, cell with vacuum) to 14 min (132 atoms, 21 k-points, cell with vacuum) on 16 vCPUs (AMD EPYC), summing to 91 min.", "r²SCAN+rVV10 single point, 4 runs (11 atoms): from 9 s (128 k-points) to 41 s (176 k-points) on 4 vCPUs (AMD EPYC), summing to 1.9 min.", "r²SCAN+rVV10 relaxation in a fixed cell, 7 runs (cell with vacuum): from 59 s (66 atoms, 8 k-points, 5 steps) to 5.0 min (99 atoms, 8 k-points, 18 steps) on 16 vCPUs (AMD EPYC), summing to 20 min.", "r²SCAN+rVV10 single point with band energies, 3 runs (99 atoms, bands at 11 k-points, cell with vacuum): from 2.5 min (10 k-points) to 6.0 min (27 k-points) on 16 vCPUs (AMD EPYC), summing to 12 min.", "r²SCAN+rVV10 single point with band energies, 2 runs (11 atoms, bands at 1 k-point): 10 s (98 k-points) and 10 s (144 k-points) on 4 vCPUs (AMD EPYC).", "HSE06 single point with band energies (11 atoms, 98 k-points, bands at 1 k-point): 70 s on 16 vCPUs (Intel Xeon).", "HSE06 single point (66 atoms, 6 k-points, cell with vacuum): 9.0 min on 16 vCPUs (AMD EPYC).", "Together these used 39 vCPU-hours.", "These runs were for 10 cuts of its faces together."]}}